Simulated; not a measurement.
{"formula": "K3NpSe4", "space_group": "P2/c", "property": "orbital make-up of the electronic states", "method": {"name": "r²SCAN+rVV10, with Löwdin's projections of the states", "program": "our DFT code", "known_error": "In our tests on 61 crystals, our DFT code and VASP agreed within 0.05 eV on a centre and 1 point on a share nine times in ten, but another choice of orbitals often changes a share by 10 to 60% of itself, and typically moves a centre by 0.1 eV, or by 0.3 for an early metal's d and 0.7 for a metal's p."}, "notes": ["Our DFT code projects the states on free atoms' orbitals, made orthogonal by Löwdin's method, and our own script averages over energy, so counts and shares are approximate.", "A shell's centre is the mean energy of the middle 80% of its filled states, over all its element's atoms, and its marks are the means around their 10% and 90% points. Its count includes its share of the bonds, so a formally empty shell has one too.", "Energies are from the valence-band top, and states are counted down to −12 eV, or −17 for K 3p, Np 6d and Se 4p. A shell may have gaps between its marks, so its centre is a mean and needn't be a level. Weight in a distant band can pull a mark far out, and the centre too.", "In reality the 5f states of Np are much changed by spin–orbit coupling and by correlation, which are left out, so their figures are only a rough guide.", "The shares of the highest filled and the lowest empty state are means over any states that are degenerate with them. Those within 0.3 eV can differ, since a flatter band nearby can outweigh that state.", "The rest of the states lies in shells that aren't named, such as most elements' outer s, or in no orbital, as between the atoms. Most metals' empty p shells aren't projected on, so their neighbours' counts and shares take in part of that weight.", "The d shell of Np is wide enough to take in part of the neighbours' states, so its weight in the filled states can be too high.", "These states are calculated without spin–orbit coupling, which would split Se 4p.", "The remaining notes are on the crystal's structure and ground state.", "A partly filled 5f shell has several states in r²SCAN, and a calculation can end in one that is up to 0.1 eV per atom above the lowest, with another gap and another ranking of the magnetic orders.", "The ground state's moments on neptunium are the spins alone, without the orbital moments that spin–orbit coupling brings. The real moments on neptunium, and their order, may be quite different, or they may vanish.", "r²SCAN puts the filled 5f levels of neptunium too high and the empty ones too low, so the real gap may be much wider than r²SCAN's.", "r²SCAN+rVV10 can choose the wrong magnetic order, or give one to a crystal that really has none."], "structure": {"cell": {"a": 7.999, "b": 9.023, "c": 7.398, "beta": 109.75}, "sites": [["K", "2e", 0, 0.1157, 0.25], ["K", "2e", 0, 0.6125, 0.25], ["K", "2f", 0.5, 0.3851, 0.25], ["Np", "2f", 0.5, 0.8783, 0.25], ["Se", "4g", 0.2769, 0.3302, 0.5392], ["Se", "4g", 0.3033, 0.103, 0.9993]], "relaxed_in": "r²SCAN+rVV10", "starting_structure": "a calculated one from the Alexandria database"}, "values": {"filled_shells": {"K 3p": {"electrons_per_atom": 6.0, "centre_eV": -13.04, "lower_mark_eV": -13.4, "upper_mark_eV": -12.5}, "Np 6d": {"electrons_per_atom": 2.5, "centre_eV": null, "lower_mark_eV": null, "upper_mark_eV": -1.2}, "Np 5f": {"electrons_per_atom": 3.9, "centre_eV": -0.9, "lower_mark_eV": -1.6, "upper_mark_eV": -0.1}, "Se 4p": {"electrons_per_atom": 4.7, "centre_eV": -1.33, "lower_mark_eV": -2.5, "upper_mark_eV": -0.4}}, "shares_within_0.3_eV_of_the_valence_band_top_percent": {"Se 4p": 55, "Np 5f": 39, "Np 6d": 3, "the rest": 3}, "shares_within_0.3_eV_of_the_conduction_band_bottom_percent": {"Np 5f": 57, "Se 4p": 38, "Np 6d": 1, "the rest": 4}, "shares_of_the_highest_filled_state_percent": {"Np 5f": 63, "Se 4p": 29, "Np 6d": 3, "the rest": 5}, "shares_of_the_lowest_empty_state_percent": {"Np 5f": 58, "Se 4p": 36, "Np 6d": 1, "the rest": 5}}, "ground_state": {"method": "r²SCAN+rVV10", "program": "our DFT code", "energy_above_hull_meV_per_atom": 55, "magnetic_order": "antiferromagnetic"}, "notes_on_the_results": {"notes": ["Part of Np 6d lies far down, among the s bands, which pull its lower mark down to −11.6 eV, and can pull its centre too, which comes out at −3.30 eV, so neither is given as a value.", "The highest energy at which K 3p holds most of the states is −12.61 eV, and the next band begins 0.45 eV above that."]}, "run_times": {"this_property": ["Our DFT code, r²SCAN+rVV10 single point with density of states (32 atoms, 45 k-points, 200-point k-mesh for the density of states, spin-polarised): 8.3 min on 16 vCPUs (Intel Xeon)."]}}